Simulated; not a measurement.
{"formula": "BaPdZnAl", "space_group": "R3m", "property": "orbital make-up of the electronic states", "method": {"name": "r²SCAN, with Löwdin's projections of the states", "program": "our DFT code", "known_error": "In our tests on 61 crystals, our DFT code and VASP agreed within 0.05 eV on a centre and 1 point on a share nine times in ten, but another choice of orbitals often changes a share by 10 to 60% of itself, and typically moves a centre by 0.1 eV, or by 0.3 for an early metal's d and 0.7 for a metal's p."}, "notes": ["Our DFT code projects the states on free atoms' orbitals, made orthogonal by Löwdin's method, and our own script averages over energy, so counts and shares are approximate.", "A shell's centre is the mean energy of the middle 80% of its filled states, over all its element's atoms, and its marks are the means around their 10% and 90% points. Its count includes its share of the bonds, so a formally empty shell has one too.", "In our tests against measurement (in arXiv:1505.05245 and arXiv:2007.11150), r²SCAN put the d states of Zn and Cd 1.6 to 3.2 eV too high.", "Energies are from the Fermi level, and states are counted down to −12 eV, or −17 for Ba 5p, Zn 3d and Al 3p. A shell may have gaps between its marks, so its centre is a mean and needn't be a level. Weight in a distant band can pull a mark far out, and the centre too.", "Densities of states are of both spins, and are converged to about 5%, except beside narrow peaks and in dips. Those at the Fermi level are averaged over about 0.1 eV, so beside a steep edge they take in its tail.", "The rest of the states lies in shells that aren't named, such as most elements' outer s, or in no orbital, as between the atoms. Most metals' empty p shells aren't projected on, so their neighbours' counts and shares take in part of that weight.", "The empty d shell of Ba is projected on for the shares, and not for the counts.", "The d shell of Ba is wide enough to take in part of the neighbours' states, so its weight at the Fermi level can be too high.", "These states are calculated without spin–orbit coupling, which would split Ba 5p."], "structure": {"cell": {"a": 4.393, "c": 17.871}, "sites": [["Ba", "3a", 0, 0, 0], ["Pd", "3a", 0, 0, 0.4921], ["Zn", "3a", 0, 0, 0.1894], ["Al", "3a", 0, 0, 0.8087]], "relaxed_in": "r²SCAN", "starting_structure": "a calculated one from the Alexandria database"}, "values": {"filled_shells": {"Ba 5p": {"electrons_per_atom": 6.0, "centre_eV": -14.22, "lower_mark_eV": -14.4, "upper_mark_eV": -14.1}, "Pd 4d": {"electrons_per_atom": 9.5, "centre_eV": -3.33, "lower_mark_eV": -4.8, "upper_mark_eV": -2.4}, "Zn 3d": {"electrons_per_atom": 10.0, "centre_eV": -7.45, "lower_mark_eV": -7.7, "upper_mark_eV": -7.1}, "Al 3p": {"electrons_per_atom": 2.9, "centre_eV": -2.41, "lower_mark_eV": -6.4, "upper_mark_eV": -0.3}}, "states_at_the_fermi_level_per_eV_per_atom": 0.65, "mean_states_per_eV_per_atom_in_ranges_from_the_fermi_level": {"−1.5 to 0 eV": 0.44, "−0.3 to 0 eV": 0.6, "0 to 0.3 eV": 0.7, "0 to 1.5 eV": 0.63}, "shares_at_the_fermi_level_percent": {"Ba 5d": 42, "Al 3p": 29, "Pd 4d": 9, "the rest": 20}, "states_at_the_fermi_level_per_eV_per_atom_of_its_element": {"Ba 5d": 1.09, "Pd 4d": 0.23, "Zn 3d": 0.013, "Al 3p": 0.75}}, "ground_state": {"method": "r²SCAN", "program": "our DFT code", "energy_above_hull_meV_per_atom": 52, "magnetic_order": "none"}, "notes_on_the_results": {"notes": ["Within 1.5 eV of the Fermi level the density of states, per eV and atom and averaged over about 0.1 eV, is highest (0.95) at +0.50 eV. It stays above half of that from −0.47 to +0.78 eV. Within 1.5 eV of the Fermi level it is lowest (0.34) at −0.90 eV."]}, "run_times": {"this_property": ["Our DFT code, r²SCAN single point with density of states, 2 runs (4 atoms, 10×10×10 k-mesh, 18×18×18 k-mesh for the density of states): 19 to 21 s each on 16 vCPUs (AMD EPYC).", "Of these, the runs added for the analysis of the shells (methods run: r²SCAN) used 5.1 vCPU-minutes.", "Of these, the runs added for the analysis of the Fermi level (methods run: r²SCAN) used 5.6 vCPU-minutes.", "A calculation may also rest on runs that weren't added for it."]}}